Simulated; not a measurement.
{"formula": "Cu5Si", "space_group": "P-62m", "property": "phonon-limited electrical resistivity", "method": {"name": "Harmonic phonons and their coupling to the electrons by linear response in r²SCAN, without spin–orbit coupling, and then the Boltzmann equation, whose result our own script scales to the converged plasma energy", "program": "dft", "known_error": "In our tests it gave 0.35 to 1.6 times the measured resistivities of 37 compounds, and typically 0.85 times."}, "notes": ["The mesh of phonons stands for a supercell 12 Å wide. The electrons' smearing of 0.4 eV, with which the phonons were calculated, can hide a weak charge-density wave. For the sums over the Fermi surface, the phonons and their coupling were interpolated onto a much denser mesh.", "The resistivity that is given without an axis is the inverse of the conductivity's mean over directions, the mean free path is a mean too, and the plasma energy a root mean square.", "In our tests on 20 superconductors, λ in r²SCAN was typically 1.5 times the value inferred from experiment."], "caution": "Some of these results are doubtful; see the notes after them.", "structure": {"cell": {"a": 4.401, "c": 4.119}, "sites": [["Cu", "2c", "1/3", "2/3", 0], ["Cu", "3g", 0.3264, 0, 0.5], ["Si", "1a", 0, 0, 0]], "relaxed_in": "r²SCAN", "starting_structure": "a calculated one from the Alexandria database"}, "values": {"resistivity_300K_microohm_cm": 6.8, "resistivity_by_axis_300K_microohm_cm": {"a": 8.2, "c": 5.0}, "resistivity_rise_300K_percent_per_K": 0.37, "resistivity_77K_microohm_cm": 0.97, "resistivity_of_8nm_wire_along_best_of_three_axes_300K_microohm_cm": 11, "current_weighted_mean_free_path_300K_nm": 13, "drude_lifetime_300K_fs": 14, "electronic_thermal_conductivity_by_wiedemann_franz_300K_W_per_m_K": 110, "plasma_energy_eV": 7.2, "plasma_energy_by_axis_eV": {"a": 6.8, "c": 8.1}, "root_mean_square_fermi_speed_1e6_m_per_s": 0.86, "states_of_both_spins_at_fermi_level_per_eV_per_atom": 0.31, "electron_phonon_coupling_lambda": 0.33, "transport_electron_phonon_coupling": 0.32, "phonon_energy_below_which_half_of_the_transport_coupling_lies_meV": 17, "phonon_energy_below_which_half_of_the_resistivity_at_77K_lies_meV": 15}, "ground_state": {"method": "r²SCAN", "program": "dft", "energy_above_hull_meV_per_atom": 15, "magnetic_order": "none"}, "notes_on_the_results": {"notes": ["In μΩ cm, the resistivity is 1207 times the transport coupling, λ_tr, over the square of the plasma energy in eV, times 0.94 for how fully 300 K excites the phonons, and times 0.97 for the rest: the current favours the states that scatter least, and the bands change within kT of the Fermi level. The rise with temperature and the value at 77 K are by Ziman's formula, which at 77 K lay 10 to 80% above the full Boltzmann equation in our tests.", "The wire is a square one along c, the best of three directions at right angles, whose walls scatter every electron diffusely. Wires in other directions may differ: in our two tests on cubic metals, they gave up to 7% more in NiAl, and about twice as much in ReO₃.", "The mean free path isn't scaled to the converged plasma energy, and its convergence with the mesh for the Fermi surface wasn't checked. With an eighth of the points on the mesh for the Fermi surface, the resistivity comes out 2% lower, and changes by up to 3% along single directions, and the wire's differs by under 1%. The full mesh's density of states is within 3% of the converged one. The phonons' own mesh wasn't refined. The phonons were calculated directly at none of the wavevectors that would double the primitive cell, so an instability there could be missed."]}, "run_times": {"this_property": ["r²SCAN single point, 2 runs (6 atoms): 7 s (150 k-points) and 17 s (1,452 k-points) on 4 vCPUs (Intel Xeon).", "r²SCAN relaxation (6 atoms, 9×9×9 k-mesh, 6 steps): 15 s on 4 vCPUs (Intel Xeon).", "r²SCAN DFPT electron–phonon coupling with its ground state, Boltzmann resistivity and Eliashberg equations (6 atoms, 9×9×9 k-mesh, 3×3×3 q-mesh, 20×20×20 fine k- and q-mesh): 16 min on 60 vCPUs (Intel Xeon).", "Together these used 16 vCPU-hours."]}}